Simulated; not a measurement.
{"formula": "SnSb2Te4", "space_group": "R-3m", "property": "vacancy", "of": {"defect": "Sn vacancy", "charge": 0}, "method": {"name": "r²SCAN+rVV10 supercell, relaxed in a fixed cell", "program": "dft", "known_error": "In 25 pure metals the vacancy's energy was 0.3 eV from the measured one on average and up to 1.1 eV off, and five vacancies other than O's in compounds with a gap were 0.2 to 1.1 eV too low; no alloy or metallic compound was checked, and of magnetic compounds only two oxides, whose O vacancies were 0.3 and 0.9 eV too high."}, "notes": ["It is in a supercell of 63 atoms that repeats every 13.0 Å.", "In the compound the chemical potential of Sn is at most its element's, and wherever it is lower, the vacancy costs less by as much.", "This functional tends to spread holes that may really be localised, with a distortion and a deep level, and no starting structure was made to localise a single one.", "Only the neutral defect was calculated, though in a crystal with a gap a charged one may cost less.", "The values leave out spin–orbit coupling.", "The remaining notes are on the crystal's structure and ground state.", "Without spin–orbit coupling, a narrow gap in r²SCAN+rVV10 of a compound of Sb, Te, Hg or Tl can be too wide as well as too narrow.", "With spin–orbit coupling a gap in r²SCAN+rVV10 is usually too narrow, so it needn't be nearer the real one than the gap without."], "caution": "Some of these results are doubtful; see the notes after them.", "values": {"formation_energy_with_its_atom_put_in_its_element_eV": 0.36, "the_same_with_no_atom_moved_eV": 0.52, "element_as": "grey Sn (space group Fd-3m)", "change_of_net_moment_muB": 0.0}, "structure": {"cell": {"a": 4.337, "c": 41.917}, "sites": [["Sn", "3a", 0, 0, 0], ["Sb", "6c", 0, 0, 0.4254], ["Te", "6c", 0, 0, 0.1317], ["Te", "6c", 0, 0, 0.2884]], "relaxed_in": "r²SCAN+rVV10", "starting_structure": "a calculated one from the Materials Project"}, "ground_state": {"method": "r²SCAN+rVV10", "program": "dft", "energy_above_hull_meV_per_atom": 1, "magnetic_order": "none"}, "notes_on_the_results": {"notes": ["Relaxing moves the nearest atoms: 6 Te by 0.04 Å inwards.", "The crystal's gap in r²SCAN+rVV10 is 0.34 eV, and the vacancy leaves 2.0 holes in the valence band or near it. Electrons or holes crowd the band of so small a cell, and an estimate of that, 0.50 eV, has been taken off the energy. Even so, the vacancy's energy can lie 0.5 eV from a lone one's.", "A learned potential (PET-OMat) gave DFT its first guess, and found no other low minimum by pushing the atoms around this vacancy. Two further starting structures for DFT had a new bond between two of the vacancy's anions. Those gave no clearly lower form."]}, "run_times": {"this_property": ["The learned potential PET-OMat, relaxations of a supercell with a vacancy (62 atoms, 1 defect position): 32 s on 16 vCPUs (AMD EPYC).", "r²SCAN+rVV10 relaxation in a fixed cell, 4 runs (6 k-points): from 18 s (63 atoms, 5 steps) to 62 s (62 atoms, 5 steps) on 16 vCPUs, summing to 2.8 min.", "r²SCAN+rVV10 single point, 8 runs (62 atoms): from 21 s (6 k-points) to 95 s (6 k-points, spin-polarised) on 16 vCPUs, summing to 7.5 min.", "r²SCAN+rVV10 single point, 2 runs (7 atoms): 6 s (54 k-points) and 16 s (243 k-points) on 4 vCPUs.", "Together these used 2.9 vCPU-hours.", "Its runs, timed or not, include those on the perfect crystal, but not any shared ones behind its element's energy."]}}